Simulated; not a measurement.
{"formula": "Ti2Mn3Si4", "space_group": "Cmce", "property": "magnetic moments under pressure", "method": {"name": "r²SCAN, from cells of slightly less and more volume with the shape and atoms relaxed, at 0 K", "program": "dft", "known_error": "In our tests of r²SCAN on three strongly magnetic metals, the net moment's fall with pressure was within 12% of the measured one in two of them, but three times too small in YFe₂, and in 29 crystals whose d ln m/d ln V was 1 or more, another meta-GGA found no magnetic order in half, and typically differed by a factor of two in the rest."}, "notes": ["r²SCAN can give V, Cr or Mn moments that are too large, or that the real metal lacks, and may then make it far too soft. In one test, on ten metals in which a third or more of the atoms were of those elements and had at least 1 μB, three bulk moduli were 24 to 43% below the measured ones, and the rest within 18%.", "The remaining notes are on the crystal's structure and ground state.", "r²SCAN can give a metal moments that are too large, or that the real one lacks, and can choose the wrong order."], "caution": "Some of these results are doubtful; see the notes after them.", "structure": {"cell": {"a": 5.045, "b": 14.377, "c": 6.574}, "sites": [["Ti", "8f", 0, 0.0908, 0.3854], ["Mn", "4a", 0, 0, 0], ["Mn", "8e", 0.25, 0.2638, 0.25], ["Si", "8e", 0.25, 0.4336, 0.25], ["Si", "8f", 0, 0.164, 0.0248]], "relaxed_in": "r²SCAN", "starting_structure": "a guess, made by putting other elements into a known structure and scaling its cell"}, "values": {"log_moment_slope_with_log_volume": 3.38, "hydrostatic_bulk_modulus_GPa": 132}, "ground_state": {"method": "r²SCAN", "program": "dft", "energy_above_hull_meV_per_atom": 131, "magnetic_order": "ferrimagnetic"}, "notes_on_the_results": {"notes": ["With 2% less and more volume (steps of 0.02 in ln V), and the shape and atoms relaxed, in the same magnetic order, the pressure changes by +2.87 and −2.43 GPa, which is a bulk modulus of 132 GPa. Each 1% of volume changes a by 0.34%, b by 0.35% and c by 0.31%.", "The integral of the spin density's size, which is 0.82 μB per atom, changes by −6.40% when squeezed and by +7.11% when stretched, so d ln m/d ln V is 3.38. The net moment changes by +0.018 and −0.071 μB per formula unit.", "In this method a strain lowers the structure's energy, so it is mechanically unstable, and these results are for it with its symmetry kept."]}, "run_times": {"this_property": ["r²SCAN relaxation in a fixed cell, 8 runs (18 atoms, 420 k-points, spin-polarised): from 26 s (3 steps) to 2.0 min (2 steps) on 16 vCPUs, summing to 10 min."]}}